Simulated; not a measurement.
{"formula": "Co5CrO12", "space_group": "P-1", "property": "relaxed structure and formation energy", "method": {"name": "r²SCAN+U+rVV10 (U = 2.3 eV on Co and 1 eV on Cr)", "program": "dft", "known_error": "On oxides and halides with a U in our tests, it missed measured formation enthalpies by 0.03 eV per atom and volumes by 2% on average. Its competing phases and elements may have used any of our builds. Put on one zero, their energies agreed within 0.13 meV per atom in nine of ten, but about one magnetic run in fifty ended in another state."}, "notes": ["A learned potential took the relaxation's first steps, and DFT finished it. No distortion of lower symmetry was looked for, except any that an order of spins or orbitals brings, so the crystal may be unstable against one.", "The hull is built from a list of measured and predicted phases of these elements, in the same method. Most of those were relaxed by a learned potential and then loosely by DFT, which in a few left the potential's cell as it was.", "The energies of the metals with a U, and of O₂, F₂ and Cl₂, each have a shift that is fitted to measured formation enthalpies.", "A label such as Co1 counts that element's sites, in the structure's order.", "The formation energy is relative to Co's fitted energy, Cr's fitted energy and O₂'s fitted energy.", "In our tests on oxides, the gap in r²SCAN with a U missed measured ones by 0.5 eV on average, and was about as often too wide as too narrow.", "r²SCAN+U+rVV10 can choose the wrong magnetic order, or give one to a crystal that really has none.", "With a U, an order of the d orbitals can distort a crystal far more than it really does."], "caution": "Some of these results are doubtful; see the notes after them.", "structure": {"cell": {"a": 4.851, "b": 4.851, "c": 8.863, "alpha": 84.59, "beta": 79.83, "gamma": 61.06}, "sites": [["Co", "1a", 0, 0, 0], ["Co", "2i", 0.1665, 0.6665, 0.5], ["Co", "2i", 0.3333, 0.3334, 0.0001], ["Cr", "1f", 0.5, 0, 0.5], ["O", "2i", 0.0341, 0.668, 0.894], ["O", "2i", 0.1241, 0.3394, 0.6095], ["O", "2i", 0.1961, 0.0064, 0.3917], ["O", "2i", 0.2995, 0.6654, 0.106], ["O", "2i", 0.3674, 0.0015, 0.8936], ["O", "2i", 0.4703, 0.66, 0.6083]], "relaxed_in": "r²SCAN+U+rVV10 (U = 2.3 eV on Co and 1 eV on Cr)", "before_relaxation": {"source": "a calculated one from the Alexandria database", "space_group": "C2/m", "cell": {"a": 4.922, "b": 8.59, "c": 10.058, "beta": 90.05}, "sites": [["Co", "2a", 0, 0, 0], ["Co", "4g", 0, 0.3333, 0], ["Co", "4h", 0, 0.1661, 0.5], ["Cr", "2d", 0, 0.5, 0.5], ["O", "4i", 0.1626, 0, 0.5961], ["O", "4i", 0.3338, 0, 0.0931], ["O", "8j", 0.1663, 0.1666, 0.907], ["O", "8j", 0.1685, 0.329, 0.5947]]}}, "values": {"formation_energy_eV_per_atom": -0.966, "energy_above_hull_meV_per_atom": 224, "band_gap_eV": 0.97, "density_g_per_cm3": 4.98, "volume_Å3_per_atom": 9.98, "magnetic_order": "antiferromagnetic", "kind_of_order_is_decided_in_this_method": false, "net_moment_μB_per_formula_unit": 0.0, "dimensions_of_bonding": 2, "is_polar": false, "nearest_neighbours_Å": {"Co–O": 1.86, "Cr–O": 1.88}, "neighbours": {"Co1, Co2 and Co3": "6 O at 1.86 to 1.88 Å [CoO₆ octahedron, angles 82 to 98°]", "Cr": "6 O (4 at 1.88 and 2 at 1.94 Å) [CrO₆ octahedron, angles 82 to 98°]", "O1, O4 and O5": "3 Co at 1.86 to 1.88 Å", "O2, O3 and O6": "2 Co at 1.86 to 1.88 Å and 1 Cr at 1.88 to 1.94 Å"}, "shortest_distances_of_other_pairs_Å": {"Co–Co": 2.78, "Co–Cr": 2.79}, "lowest_mixture_of_other_formulas": [{"formula": "Co3O4", "space_group": "Fd-3m", "share_of_atoms": 0.518, "formation_energy_eV_per_atom": -1.294, "structure_is_from": "the Materials Project"}, {"formula": "CoCrO4", "space_group": "Cmcm", "share_of_atoms": 0.333, "formation_energy_eV_per_atom": -1.557, "structure_is_from": "the Materials Project"}, {"formula": "O2", "share_of_atoms": 0.148}], "energy_above_that_mixture_meV_per_atom": 224}, "notes_on_the_results": {"notes": ["The crystal's relaxation began in space group C2/m with 18 atoms in the primitive cell, and didn't keep that symmetry.", "Through their 6 O, Co1 and Co3 each share edges with 6 Co. Through its 6 O, Co2 shares edges with 3 Co and 3 Cr. Through its 6 O, Cr shares edges with 6 Co.", "The strongest bonds, judged by their lengths, form layers, and the shortest contact between those is O–O at 2.95 Å.", "No other structure of this formula was found to lie lower.", "The magnetic order is undecided, since the lowest states are too close to rank with confidence.", "In rougher runs, whose k-points may differ, another magnetic order lies only 0.3 meV per Co or Cr atom below the one that is given, and has a gap in r²SCAN+U+rVV10 that is about 0.3 eV narrower.", "Occupations of the d shells' natural orbitals, out of 1 for each spin, with U = 2.3 eV on Co and 1 eV on Cr: Co1, majority 0.99 × 3, 0.56, 0.55 and minority 0.99 × 2, 0.45, 0.40, 0.14; Co3, majority 0.99 × 3, 0.56, 0.55 and minority 0.99 × 2, 0.45, 0.40, 0.14; Co2, majority 0.99 × 3, 0.58, 0.56 and minority 0.99 × 2, 0.42, 0.39, 0.15; Cr, majority 0.96, 0.95, 0.45, 0.38, 0.30 and minority 0.35, 0.34, 0.19, 0.13 × 2.", "The electrons with a U may settle in several states, and this is the lowest that a search found in this cell. The orbitals with a U have less symmetry than the starting structure, and the atoms were free to follow.", "Whether the band gap is direct is left open, since the calculated cell, of 36 atoms, is nearly 6 copies of a smaller one, whose bands it folds together."]}, "run_times": {"relaxation_and_ground_state": ["The learned potential PET-OMat, first guess at the structure, which DFT may not use (18 atoms): 8 s on 4 vCPUs (Intel Xeon).", "r²SCAN+U+rVV10 single point, 74 runs: from 6 s (18 atoms, 120 k-points, light settings) to 53 s (36 atoms, 64 k-points, spin-polarised, light settings) on 16 vCPUs, summing to 27 min.", "r²SCAN+U+rVV10 single point, 6 runs (18 atoms, 48 k-points, spin-polarised): 37 to 85 s each on 4 vCPUs (AMD EPYC), summing to 5.2 min.", "r²SCAN+U+rVV10 search for the lowest filling of the orbitals, 2 runs (18 atoms, 12 k-points, spin-polarised, light settings): 3.6 to 7.7 min each on 4 vCPUs (AMD EPYC).", "r²SCAN+U+rVV10 search for the lowest filling of the orbitals (36 atoms, 12 k-points, spin-polarised, light settings): 28 s on 16 vCPUs (AMD EPYC).", "r²SCAN+U+rVV10 single point (18 atoms, 48 k-points, spin-polarised): 4.4 min on 16 vCPUs (AMD EPYC).", "r²SCAN+U+rVV10 relaxation, 14 runs: from 14 s (18 atoms, 120 k-points, 8 steps) to 80 s (36 atoms, 128 k-points, spin-polarised, 2 steps) on 16 vCPUs, summing to 11 min.", "r²SCAN+U+rVV10 single point with band energies, 2 runs (36 atoms, 128 k-points, spin-polarised): 82 s (bands at 90 k-points) and 2.0 min (bands at 226 k-points) on 16 vCPUs (AMD EPYC).", "Together these used 13 vCPU-hours."]}}